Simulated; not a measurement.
{"formula": "GdBN2", "space_group": "R-3c", "property": "altermagnetism and spin splitting", "method": {"name": "r²SCAN", "program": "dft", "known_error": "Its classing of a given order agreed with a second analysis for all 137 antiferromagnets in our tests, and r²SCAN overstated the largest splitting by 40% in the one metal that we set against photoemission (Yang et al., arXiv:2405.12575)."}, "notes": ["These values belong to the calculated collinear order, which may well not be the real one, and another order would have others.", "The remaining notes are on the crystal's structure and ground state.", "The gap in r²SCAN is typically 20 to 30% too narrow, by our tests.", "r²SCAN can choose the wrong magnetic order, or give one to a crystal that really has none."], "caution": "The crystal's structure or ground state is in some doubt; see the notes after the results.", "structure": {"cell": {"a": 11.897, "c": 6.74}, "sites": [["Gd", "18e", 0.4539, 0, 0.25], ["B", "18e", 0.1212, 0, 0.25], ["N", "18e", 0.2442, 0, 0.25], ["N", "18e", 0.8754, 0, 0.25]], "relaxed_in": "r²SCAN", "starting_structure": "a calculated one from the Materials Project"}, "values": {"is_altermagnet": true, "largest_spin_moment_within_a_sphere_μB": 6.9, "wave_type": "d", "mean_splitting_in_the_top_1_eV_of_filled_states_eV": 0.022, "mean_splitting_in_the_bottom_1_eV_of_empty_states_eV": 0.021, "largest_splitting_in_those_filled_states_eV": 0.102, "is_clearly_below_other_sorts_of_order": false, "best_other_order_less_best_altermagnet_meV_per_magnetic_atom": null}, "ground_state": {"method": "r²SCAN", "program": "dft", "energy_above_hull_meV_per_atom": 0, "magnetic_order": "antiferromagnetic", "kind_of_order_is_decided_in_this_method": false}, "notes_on_the_results": {"notes": ["In the calculated order, spins are opposed in 2/3 of the Gd–Gd pairs at 3.35 Å and in 1/3 at 3.54 Å. The real crystal's pattern can be another.", "It is an altermagnet, of d-wave type. No translation or inversion takes one spin's atoms to the other's, but a glide reflection does. So the two spins' bands are split, with a sign that changes across two surfaces through Γ. Of the orders that were searched, the best that isn't an altermagnet came out no higher than it. An order that alternates from cell to cell is no altermagnet. For each of the 5 distinct ways to double the cell, the one that is most like this order was also run, with no atom moved from this order's own relaxed structure. The lowest of those, which alternates across the (110) planes, lies within 0.5 meV per Gd of it, which is too close to rank.", "The splittings leave out spin–orbit coupling, and are between each band and the same band of the other spin at its k-point. A mean splitting is over a mesh of 251 k-points that is skewed to keep off the planes where symmetry allows no splitting. The largest splitting found in the top 1 eV of the filled states is 0.10 eV, between −0.89 and −0.79 eV from the valence top, at a point near k = (0.16, 0.25, 0.55). Bands are paired in order of energy, which understates a splitting where they cross. Here k is in the reciprocal axes of the conventional cell.", "The remaining notes are on the crystal's structure and ground state.", "Learned potentials relaxed some other structures of this formula and put them higher, and DFT didn't calculate them, so one may still be lower.", "The magnetic order is undecided, since the lowest states are too close to rank with confidence.", "The gap depends on the order: in r²SCAN and on the same k-points, another state, with a net moment of 2.3 μB per formula unit, has a gap that is 0.11 eV narrower."]}, "run_times": {"this_property": ["r²SCAN single point with band energies (24 atoms, 6×6×6 k-mesh, bands at 125 k-points, spin-polarised): 2.5 min on 16 vCPUs (Intel Xeon).", "r²SCAN single point, 6 runs (spin-polarised): from 36 s to 2.4 min (both of those: 48 atoms, 64 k-points) on 16 vCPUs (Intel Xeon), summing to 7.3 min.", "Together these used 2.6 vCPU-hours."]}}